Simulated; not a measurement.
{"material": "Imm2 Cu₂GeTe₃(010) on Fm-3m YSe(100)", "family": "joints between two conductors", "design": {"substrate": "YSe", "film": "Cu2GeTe3", "fit": 1}, "method": "One abrupt interface between two stoichiometric slabs in vacuum, at 0 K, with the film strained to the substrate. Indices are on the axes of each space group's standard setting. Each crystal was relaxed beforehand in r²SCAN+rVV10 in VASP. The learned potential PET-MAD ranked its faces and endings, and with D3 chose the arrangement, and but for magnetic metals and some other magnets set the film's thinning and inner displacements and each slab's far face, which DFT holds as they are. r²SCAN+rVV10 in our DFT code (PAW, 480 eV, dipole correction) relaxed up to 6 Å on each side of the interface, and the same atoms of each slab alone, for up to three pairs of endings. The values are those of the pair with the highest work of separation less the cost of its two cuts, which is the potential's less what the bare slabs gain in DFT.", "check_against_measurements": {"summary": "The works were compared with published values for 30 pairs. The 6 pairs of solid elements, whose values rest on estimated surface energies, were 0.27 J/m² off (root mean square), but the 24 of a metal on a carbide, nitride or boride, mostly measured as liquid drops and then raised by 28% (the median by which the solid metals' calculated surface energies exceed their liquids' measured surface tensions), were 1.3 J/m² too high on average, and their differences hardly beat predicting none (1.15 against 1.26 J/m²). The work functions of 41 faces, nearly all of elements, were 0.31 eV off, and 0.11 eV too low on average. Works between other compounds, and the distance, are unchecked. About a fifth of the library was added after this comparison: most of its magnets, ordered alloys and semimetals, every crystal of over 24 atoms, and those with Pr, Nd or a noble gas.", "properties": {"work of separation": {"bar": "missed, with an error in a change of 1.18 J/m², against a bar of 0.45 and 1.44 for predicting no change", "least_change_taken_as_resolved": "1.45 J/m²"}, "contact potential": {"bar": "missed, with an error in a change of 0.41 eV, against a bar of 0.30 and 0.82 for predicting no change", "least_change_taken_as_resolved": "0.45 eV"}}}, "warnings": ["Nothing tests how far the two crystals would react in time, or whether this interface could be grown. Other faces, endings or oxygen contents can give very different values."], "caution": "Some of these results are doubtful; see the notes after them.", "substrate": {"formula": "YSe", "space_group": "Fm-3m", "lattice_lengths_A": [5.742, 5.742, 5.742], "face": "(100)", "cells_in_the_ending": 1, "outer_planes_before_relaxing": "YSe, YSe at 2.9 Å", "on_the_relaxed_bare_face": "each element's outermost atom lies at a depth of 0.0 Å for Se and 0.5 Å for Y", "bare_work_function_eV": 2.73}, "film": {"formula": "Cu2GeTe3", "space_group": "Imm2", "lattice_lengths_A": [4.28, 12.592, 5.886], "face": "(010)", "cells_in_the_ending": 1, "outer_planes_before_relaxing": "CuTe, GeTe at 2.2 Å", "on_the_relaxed_bare_face": "each element's outermost atom lies at a depth of 0.0 Å for Te, 0.7 Å for Cu and 2.3 Å for Ge", "note": "The lattice lengths are the unstrained crystal's, and the bare levels the strained film's.", "bare_work_function_eV": 4.67}, "fit": "4 cells of Cu₂GeTe₃(010) on 6 of YSe(100), with [001] along [001], in 98.9 Å² and 108 atoms; the film is strained by +0.6% and −2.5% in the plane and +1.1% along its normal", "values": {"work_of_separation_J_per_m2": 0.86, "shortest_distance_across_A": 3.0, "contact_potential_eV": 1.94}, "standard_errors": {}, "definitions": {"work_of_separation_J_per_m2": "The energy to part the interface into two relaxed slabs, with the film still strained.", "shortest_distance_across_A": "The shortest distance between an atom of the substrate and one of the film.", "contact_potential_eV": "The film's work function less the substrate's, on the bare faces that join."}, "search": ["the learned potential PET-MAD, with D3's dispersion, relaxed 32 placings, and has a work of separation of 0.94 J/m² for this one", "YSe ends, before relaxing and in one cell of its face, in YSe, YSe at 2.9 Å", "Cu₂GeTe₃ ends, before relaxing and in one cell of its face, in CuTe, GeTe at 2.2 Å"], "other_endings": [], "bonding": "shortest distance across 3.00 Å (Cu–Y, the film's atom first); contacts within 1.17 times their covalent radii and 0.7 Å of both atoms' shortest: Cu–Y 2.0 per nm² at 3.00–3.15 Å, Te–Y 8.1 per nm² at 3.02–3.16 Å", "structure": {"cell_A": [[4.06, 4.06, 0.0], [-12.18, 12.18, 0.0], [0.0, 0.0, 40.32]], "symbols": "Y Se Y Se Y Se Y Se Y Se Y Se Y Se Y Se Y Se Y Se Y Se Y Se Y Se Y Se Y Se Y Se Y Se Y Se Y Se Y Se Y Se Y Se Y Se Y Se Y Se Y Se Y Se Y Se Y Se Y Se Te Cu Ge Te Cu Te Te Cu Ge Te Cu Te Te Cu Ge Te Cu Te Te Cu Ge Te Cu Te Te Cu Ge Te Cu Te Te Cu Ge Te Cu Te Te Cu Ge Te Cu Te Te Cu Ge Te Cu Te", "substrate_atoms": 60, "positions_from_the_learned_potential_A": [[-4.06, 12.18, 7.29], [-6.09, 10.15, 6.89], [-6.09, 10.14, 9.86], [-4.06, 12.18, 10.01], [-8.12, 8.12, 12.8], [-6.09, 10.15, 12.8], [-6.12, 10.14, 15.62], [-4.08, 12.16, 15.72], [-4.07, 12.17, 18.62], [-6.14, 10.14, 18.49], [-8.12, 12.18, 7.29], [-6.09, 14.21, 6.89], [-6.09, 14.2, 9.86], [-8.12, 12.18, 10.01], [-8.12, 12.18, 12.8], [-10.15, 10.15, 12.8], [-10.14, 10.16, 15.62], [-8.11, 12.19, 15.72], [-7.69, 12.61, 19.89], [-10.0, 10.3, 18.46], [-0.0, 8.12, 7.29], [-2.03, 6.09, 6.89], [-2.03, 6.08, 9.86], [-0.0, 8.12, 10.01], [-4.06, 4.06, 12.8], [-2.03, 6.09, 12.8], [-2.05, 6.08, 15.63], [-0.01, 8.11, 15.74], [-0.36, 7.75, 19.78], [-2.18, 5.94, 18.5], [-4.06, 8.12, 7.29], [-2.03, 10.15, 6.89], [-2.03, 10.14, 9.86], [-4.06, 8.12, 10.01], [-4.06, 8.12, 12.8], [-6.09, 6.09, 12.8], [-6.05, 6.1, 15.63], [-4.04, 8.14, 15.74], [-4.03, 8.15, 18.7], [-6.01, 6.1, 18.51], [-8.12, 16.24, 7.29], [-10.15, 14.21, 6.89], [-10.15, 14.2, 9.86], [-8.12, 16.23, 10.01], [0.0, 0.0, 12.8], [-10.15, 14.21, 12.8], [-10.16, 14.18, 15.62], [4.04, 4.05, 15.72], [4.04, 4.05, 18.63], [-10.16, 14.16, 18.5], [-0.0, 4.06, 7.29], [2.03, 6.09, 6.89], [2.03, 6.08, 9.86], [-0.0, 4.06, 10.01], [0.0, 4.06, 12.8], [-2.03, 2.03, 12.8], [-2.02, 2.07, 15.63], [0.02, 4.08, 15.74], [0.03, 4.1, 18.69], [-2.02, 2.11, 18.51], [-0.03, 8.07, 33.43], [-1.79, 3.26, 32.76], [-0.86, 7.23, 31.15], [-0.48, 4.57, 31.09], [-1.49, 3.57, 28.98], [-3.96, 4.15, 28.93], [-0.48, 4.6, 26.89], [-1.04, 7.06, 26.95], [-1.32, 3.77, 24.49], [-0.02, 8.09, 24.82], [-0.97, 7.15, 22.7], [-2.96, 8.2, 21.5], [-3.07, 11.12, 33.43], [-4.83, 6.31, 32.76], [-3.91, 10.28, 31.15], [-3.53, 7.62, 31.09], [-4.54, 6.61, 28.98], [-7.0, 7.2, 28.93], [-3.51, 7.63, 26.89], [-4.06, 10.11, 26.94], [-4.33, 6.79, 24.49], [-7.05, 7.15, 24.86], [-3.74, 10.29, 22.68], [-5.14, 12.04, 21.43], [-6.12, 14.16, 33.43], [-7.88, 9.35, 32.76], [-6.95, 13.32, 31.15], [-6.57, 10.66, 31.09], [-7.58, 9.66, 28.98], [-10.05, 10.24, 28.93], [-6.53, 10.7, 26.9], [-7.1, 13.18, 26.92], [-7.28, 9.92, 24.46], [-10.01, 10.28, 24.9], [-6.54, 13.75, 22.56], [-8.25, 15.16, 21.43], [3.02, 5.03, 33.43], [-10.92, 12.4, 32.76], [2.18, 4.19, 31.15], [-9.62, 13.7, 31.09], [-10.63, 12.7, 28.98], [-0.91, 1.11, 28.93], [-9.58, 13.76, 26.9], [2.0, 4.04, 26.94], [-10.37, 13.0, 24.47], [-0.95, 1.06, 24.87], [2.19, 4.38, 22.68], [0.1, 5.17, 21.5]], "relaxed_positions_A": [[-4.06, 12.18, 7.29], [-6.09, 10.15, 6.89], [-6.09, 10.14, 9.86], [-4.06, 12.18, 10.01], [-8.12, 8.12, 12.8], [-6.09, 10.15, 12.8], [-6.1, 10.13, 15.68], [-4.06, 12.17, 15.7], [-4.08, 12.16, 18.61], [-6.14, 10.14, 18.54], [-8.12, 12.18, 7.29], [-6.09, 14.21, 6.89], [-6.09, 14.2, 9.86], [-8.12, 12.18, 10.01], [-8.12, 12.18, 12.8], [-10.15, 10.15, 12.8], [-10.13, 10.17, 15.68], [-8.1, 12.2, 15.71], [-7.68, 12.61, 19.91], [-9.98, 10.31, 18.51], [-0.0, 8.12, 7.29], [-2.03, 6.09, 6.89], [-2.03, 6.08, 9.86], [-0.0, 8.12, 10.01], [-4.06, 4.06, 12.8], [-2.03, 6.09, 12.8], [-2.04, 6.07, 15.69], [-0.01, 8.11, 15.72], [-0.36, 7.76, 19.84], [-2.18, 5.94, 18.54], [-4.06, 8.12, 7.29], [-2.03, 10.15, 6.89], [-2.03, 10.14, 9.86], [-4.06, 8.12, 10.01], [-4.06, 8.12, 12.8], [-6.09, 6.09, 12.8], [-6.08, 6.1, 15.69], [-4.05, 8.13, 15.72], [-4.01, 8.14, 18.67], [-6.01, 6.08, 18.57], [-8.12, 16.24, 7.29], [-10.15, 14.21, 6.89], [-10.15, 14.2, 9.86], [-8.12, 16.23, 10.01], [0.0, 0.0, 12.8], [-10.15, 14.21, 12.8], [-10.16, 14.2, 15.68], [4.05, 4.06, 15.7], [4.04, 4.04, 18.61], [-10.16, 14.16, 18.54], [-0.0, 4.06, 7.29], [2.03, 6.09, 6.89], [2.03, 6.08, 9.86], [-0.0, 4.06, 10.01], [0.0, 4.06, 12.8], [-2.03, 2.03, 12.8], [-2.02, 2.04, 15.69], [0.01, 4.07, 15.72], [0.02, 4.1, 18.67], [-2.03, 2.11, 18.56], [-0.03, 8.08, 33.43], [-1.79, 3.27, 32.76], [-0.86, 7.24, 31.15], [-0.48, 4.58, 31.08], [-1.49, 3.58, 28.98], [-3.96, 4.16, 28.93], [-0.48, 4.59, 26.9], [-1.05, 7.06, 26.97], [-1.32, 3.76, 24.49], [-0.03, 8.08, 24.82], [-0.99, 7.12, 22.7], [-2.99, 8.16, 21.53], [-3.07, 11.12, 33.43], [-4.83, 6.32, 32.76], [-3.91, 10.28, 31.15], [-3.52, 7.62, 31.08], [-4.54, 6.62, 28.98], [-7.0, 7.2, 28.93], [-3.52, 7.63, 26.9], [-4.06, 10.11, 26.95], [-4.35, 6.79, 24.49], [-7.08, 7.14, 24.85], [-3.71, 10.31, 22.62], [-5.15, 12.05, 21.45], [-6.12, 14.17, 33.43], [-7.87, 9.36, 32.76], [-6.95, 13.33, 31.15], [-6.57, 10.67, 31.08], [-7.58, 9.67, 28.98], [-10.05, 10.25, 28.93], [-6.52, 10.7, 26.91], [-7.11, 13.17, 26.94], [-7.29, 9.93, 24.46], [-10.01, 10.28, 24.93], [-6.47, 13.82, 22.56], [-8.25, 15.15, 21.45], [3.02, 5.03, 33.43], [-10.92, 12.41, 32.76], [2.18, 4.19, 31.15], [-9.61, 13.71, 31.08], [-10.63, 12.71, 28.98], [-0.91, 1.11, 28.93], [-9.59, 13.77, 26.91], [2.0, 4.05, 26.95], [-10.36, 13.0, 24.46], [-0.97, 1.03, 24.85], [2.19, 4.4, 22.62], [0.04, 5.12, 21.53]], "largest_force_eV_per_A": 0.017}, "notes_on_the_results": {"warnings": ["The joined cell has rearranged, moving an atom of Y in YSe by 1.5 Å and an atom of Te in Cu₂GeTe₃ by 2.2 Å, and another search could end elsewhere."]}, "run_times": ["structure search with the learned potential PET-MAD and D3 (108 atoms): 117 s on 16 vCPUs (Intel Xeon).", "r²SCAN+rVV10 relaxation of a slab in our DFT code, 3 runs (48 to 108 atoms): 44 to 380 s each on 16 vCPUs (AMD EPYC).", "r²SCAN+rVV10 single point of a slab in our DFT code, 3 runs (48 to 108 atoms): 44 to 227 s each on 16 vCPUs (AMD EPYC)."]}